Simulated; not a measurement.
{"title": "Ge dissolved in CsCl-type RuSi", "series": ["Ge in silicides, between the sites", "Ge in silicides, on a metal's site", "Ge in silicides, on a non-metal's site", "Guests in CsCl-type RuSi, between the sites", "Guests in CsCl-type RuSi, on the Ru site", "Guests in CsCl-type RuSi, on the Si site"], "method": "Plane-wave PAW DFT in our DFT code, in a neutral periodic cell of the ideal crystal, of fixed size, at 0 K, with no zero-point energy or spin–orbit coupling. The learned potential PET-OMat-S 1.0 proposed starting structures, and gives none of the values. r²SCAN relaxed them with quicker settings: a 2×2×2 k-mesh, a smearing of 0.2 eV, coarser grids, larger cores for a host's late metals, and plane waves that fade out around 390 eV. r²SCAN's energies are single points at those structures, on a 6×6×6 mesh (interpolated from a coarser one) with that cutoff at 450 eV and a search for lower electronic and magnetic states, and are extrapolated from a smearing of 0.1 eV to none. PBEsol, RPBE and optB86b-vdW gave single points on the coarse mesh, with spin only where r²SCAN has moments and with those structures stretched to each one's own lattice, and take r²SCAN's correction for the mesh.", "definitions": "A solution energy is that of putting one guest atom in the crystal, and is positive where that costs energy. The guest comes from diamond-cubic Ge. A removed host atom goes to a reservoir at either of two limits. Each is where the host meets that pure element (hexagonal close-packed Ru; diamond-cubic Si) or, if that comes first, where the other element's vacancies cost nothing. Each method has its own limits, which are named as in r²SCAN. These are outer bounds, which ignore antisites, the host's other compounds and any that the guest would form. A relaxation volume is by how much the defect would swell a free crystal, from the cell's pressure. The strain energy is roughly what that swelling would take off the solution energy, and hasn't been taken off. A route's highest saddle includes the making of any vacancy, and so is its activation energy in equilibrium, along its easiest direction. Routes and sites that aren't listed aren't compared, and may be lower.", "known_errors": "These solution energies haven't been checked against measurements. Interstitials' barriers in compounds haven't been checked against measurements. In compounds, activation energies were on average 51% off the measured ones, and 9 of 10 were too high. That misses our mark for the values. In tests, a final mesh 1.6 times as dense moved 9 solution energies by 0.03 eV on average (0.9% of their size, and 0.06 eV at most). Cells of twice the size moved 15 solution energies by 0.05 eV on average (1.4% of their size, and 0.19 eV at most). VASP in our DFT code's place moved 9 solution energies by 0.01 eV on average (0.3% of their size, and 0.03 eV at most).", "doubts": ["Some of these results are doubtful; see the notes after them."], "host": {"name": "CsCl-type RuSi", "structure": "CsCl type", "space_group": "Pm-3m (221)", "r²SCAN lattice constants, Å": [2.914, 2.914, 2.914], "r²SCAN bulk modulus, GPa": 279, "supercell": "108 sites, at least 12.36 Å from their images", "formation energy, eV per atom": {"r²SCAN": -0.65, "PBEsol": -0.71, "RPBE": -0.6, "optB86b-vdW": -0.59}, "r²SCAN mean Bader charges, e": {"Ru": -0.78, "Si": 0.78}, "r²SCAN chemical potentials, in eV from the pure elements'": {"Si-rich": {"Ru": -1.3, "Si": 0.0}}}, "sites": {"on the Ru site": {"solution energy, eV": {"against pure Ru": {"r²SCAN": 5.36, "PBEsol": 4.65, "RPBE": 4.64, "optB86b-vdW": 4.66}, "Ru-rich (where Si vacancies cost nothing)": {"r²SCAN": 4.33, "PBEsol": 4.15, "RPBE": 3.91, "optB86b-vdW": 4.08}, "Si-rich": {"r²SCAN": 4.06, "PBEsol": 3.23, "RPBE": 3.44, "optB86b-vdW": 3.48}}, "agreement": "r²SCAN, PBEsol, RPBE and optB86b-vdW put its value against pure Ru from 4.64 to 5.36 eV, a spread of 13% of r²SCAN's value.", "in r²SCAN": {"guest's nearest atoms' distances, Å": {"Si": [2.6, 2.6, 2.6, 2.61, 2.61, 2.61, 2.61, 2.61], "Ru": [2.9, 2.91, 2.92, 2.92, 2.92, 2.93]}, "guest's Bader charge, e": -0.12, "guest's Bader volume, Å³": 13.7, "guest's moment, μB": 0.0, "relaxation volume, Å³": 6.5, "those distances in the perfect crystal, Å": {"Si": [2.52, 2.52, 2.52, 2.52, 2.52, 2.52, 2.52, 2.52], "Ru": [2.91, 2.91, 2.91, 2.91, 2.91, 2.91]}, "guest's distance from the site, Å": 0.01, "largest move of a host atom, Å": 0.09, "strain energy of the fixed cell, eV": 0.03, "atoms around the guest (x y z from it, Å)": "Si -1.50 -1.50 -1.51; Si -1.51 -1.50 1.50; Si 1.51 -1.50 1.50; Si 1.51 -1.50 -1.50; Si -1.50 1.52 1.50; Si -1.50 1.52 -1.50; Si 1.51 1.51 -1.50; Si 1.51 1.52 1.50; Ru 0.00 -2.90 0.00; Ru -2.91 0.01 0.00; Ru 0.00 0.01 2.92; Ru 0.01 0.01 -2.92; Ru 2.92 0.01 0.00; Ru 0.00 2.93 0.00"}}, "on the Si site": {"solution energy, eV": {"against pure Si": {"r²SCAN": 1.0, "PBEsol": 0.94, "RPBE": 0.9, "optB86b-vdW": 0.82}, "Ru-rich (where Si vacancies cost nothing)": {"PBEsol": 0.02, "RPBE": 0.43, "optB86b-vdW": 0.21}, "Si-rich": {"r²SCAN": 1.0, "PBEsol": 0.94, "RPBE": 0.9, "optB86b-vdW": 0.82}}, "in r²SCAN": {"guest's nearest atoms' distances, Å": {"Ru": [2.55, 2.55, 2.55, 2.55, 2.55, 2.55, 2.55, 2.55], "Si": [2.93, 2.93, 2.93, 2.93, 2.93, 2.93]}, "guest's Bader charge, e": 0.44, "guest's Bader volume, Å³": 11.2, "guest's moment, μB": 0.0, "relaxation volume, Å³": 2.6, "those distances in the perfect crystal, Å": {"Ru": [2.52, 2.52, 2.52, 2.52, 2.52, 2.52, 2.52, 2.52], "Si": [2.91, 2.91, 2.91, 2.91, 2.91, 2.91]}, "guest's distance from the site, Å": 0.0, "largest move of a host atom, Å": 0.03, "strain energy of the fixed cell, eV": 0.0, "atoms around the guest (x y z from it, Å)": "Ru -1.47 1.47 1.47; Ru -1.48 -1.47 1.47; Ru 1.47 -1.48 1.47; Ru -1.47 -1.47 -1.47; Ru 1.47 1.47 1.47; Ru 1.47 1.47 -1.47; Ru 1.47 -1.48 -1.47; Ru -1.47 1.48 -1.47; Si 0.00 0.00 2.93; Si 2.93 0.00 0.00; Si 0.00 -2.93 0.00; Si -2.93 0.00 0.00; Si 0.00 0.00 -2.93; Si 0.00 2.93 0.00"}}, "added, as an interstitial": {"solution energy, eV": {"r²SCAN": 7.69, "PBEsol": 7.33, "RPBE": 6.9, "optB86b-vdW": 6.96}, "agreement": "r²SCAN, PBEsol, RPBE and optB86b-vdW put it from 6.90 to 7.69 eV, a spread of 10% of r²SCAN's value.", "in r²SCAN": {"form": "The guest is on a site of Si, 0.13 Å from its centre. An atom of Si (2.7 Å from the guest) lies off the sites, 2.13 Å from an atom of Si.", "guest's nearest atoms' distances, Å": {"Ru": [2.58, 2.58, 2.59, 2.59, 2.64, 2.64, 2.64, 2.64], "Si": [2.73, 2.76, 2.99, 3.02, 3.02, 3.02, 3.03]}, "guest's moment, μB": 0.0, "relaxation volume, Å³": 27.1, "atoms around the guest (x y z from it, Å)": "Ru -1.50 1.38 -1.59; Ru 1.50 1.38 -1.59; Ru 1.52 -1.58 1.37; Ru -1.52 -1.58 1.37; Ru 1.88 1.37 1.24; Ru -1.88 1.37 1.24; Ru 1.47 -1.56 -1.55; Ru -1.47 -1.56 -1.55; Si 0.00 1.38 2.35; Si 0.00 2.76 -0.02; Si 0.00 -0.07 -2.99; Si 0.00 -3.02 -0.09; Si 3.02 -0.15 -0.15; Si -3.02 -0.15 -0.15; Si 0.00 -0.67 2.95", "strain energy of the fixed cell, eV": 0.48}}}, "compared": {"Ru-rich (where Si vacancies cost nothing)": {"lowest of these sites": {"r²SCAN": "Si site", "PBEsol": "Si site", "RPBE": "Si site", "optB86b-vdW": "Si site"}, "each route's highest saddle over the guest on its lowest site, or in a pair with a vacancy where that lies lower, eV": {"as an interstitial": {"r²SCAN": 7.88, "PBEsol": 8.16, "RPBE": 7.36, "optB86b-vdW": 7.55}, "by Ru vacancies": {"r²SCAN": 7.3, "PBEsol": 8.6, "RPBE": 7.18, "optB86b-vdW": 7.81}, "by Si vacancies": {"r²SCAN": 1.91, "PBEsol": 1.96, "RPBE": 1.76, "optB86b-vdW": 1.76}}, "such a pair's depth under the lowest site, with its vacancy paid for and with no clusters, eV": {"on Si sites": {"r²SCAN": 0.09, "PBEsol": 0.06, "RPBE": 0.05, "optB86b-vdW": 0.04}}, "lowest of these routes": {"r²SCAN": "by Si vacancies", "PBEsol": "by Si vacancies", "RPBE": "by Si vacancies", "optB86b-vdW": "by Si vacancies"}}, "Si-rich": {"lowest of these sites": {"r²SCAN": "Si site", "PBEsol": "Si site", "RPBE": "Si site", "optB86b-vdW": "Si site"}, "each route's highest saddle over the guest on its lowest site, eV": {"as an interstitial": {"r²SCAN": 7.52, "PBEsol": 7.18, "RPBE": 6.83, "optB86b-vdW": 6.91}, "by Ru vacancies": {"r²SCAN": 6.41, "PBEsol": 5.78, "RPBE": 5.71, "optB86b-vdW": 5.96}, "by Si vacancies": {"r²SCAN": 2.1, "PBEsol": 2.82, "RPBE": 2.18, "optB86b-vdW": 2.32}}, "lowest of these routes": {"r²SCAN": "by Si vacancies", "PBEsol": "by Si vacancies", "RPBE": "by Si vacancies", "optB86b-vdW": "by Si vacancies"}}}, "notes_on_the_results": {"doubts": ["In r²SCAN the guest and a vacancy on the Ru sites still attract by 0.37 eV when 5.05 Å apart. If that comes from the cell's size, that site's solution, binding and activation energies are off by up to as much.", "The route by Ru vacancies has doubts, which its own record lists."]}, "run_times": ["r²SCAN relaxation of the perfect supercell, in our DFT code (108 atoms): 90 s on 16 vCPUs (Intel Xeon).", "r²SCAN single points at the full cutoff, on the fine mesh with a search for lower electronic states, and on the coarse mesh, in our DFT code, 9 runs (108 to 109 atoms): 39 to 56 s each on one H100.", "single points in PBEsol, RPBE, optB86b-vdW, in our DFT code, 4 runs (108 to 109 atoms): 9 to 42 s each on one H100.", "relaxations of a reference crystal or molecule in each functional, in our DFT code, 8 runs (2 to 8 atoms): 6 to 20 s each on 8 vCPUs (AMD EPYC).", "a search for single sites' forms with the learned potential PET-OMat-S 1.0, which only proposes structures, 2 runs (108 atoms): 37 to 42 s each on 4 vCPUs (AMD EPYC).", "r²SCAN relaxations of one site, in our DFT code, 2 runs (108 atoms): 39 to 55 s each on 8 vCPUs (AMD EPYC, Intel Xeon).", "a search for forms and paths with the learned potential PET-OMat-S 1.0, which only proposes structures (109 atoms): 589 s on 8 vCPUs (Intel Xeon).", "a stretch of the search for the lowest path, which is many r²SCAN relaxations and elastic bands, in our DFT code (109 atoms): 394 s on one H100."]}